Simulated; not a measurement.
{"formula": "AlPS4", "space_group": "P-42c", "property": "large polarons", "method": {"name": "r²SCAN+rVV10, by Fröhlich's model and Feynman's solution of it, from the band masses, the Born charges and the vibrations at Γ, with the response to a field in r²SCAN", "program": "dft", "known_error": "In our tests on six simple semiconductors and halides, the electrons' coupling lay within 20% of the value that follows from measurements in five (listed by Devreese, arXiv:cond-mat/0004497) and was half of it in CuCl (whose measured phonon we took from memory), and holes, edges of d or f bands and compounds of Pb, Bi or Po weren't tested."}, "notes": ["Masses are in electron masses, at the polar phonons' energy from each band edge, and α is the Fröhlich coupling. The model leaves out short-range forces, which can trap a carrier whatever its α.", "The remaining notes are on the crystal's structure and ground state.", "The gap in r²SCAN+rVV10 is typically 20 to 30% too narrow, by our tests."], "values": {"electron_frohlich_coupling": 1.1, "electron_polaron_binding_meV": 59, "electron_polaron_mass_m_e": 1.6, "hole_frohlich_coupling": 1.11, "hole_polaron_binding_meV": 59, "hole_polaron_mass_m_e": 1.8, "mean_longitudinal_polar_phonon_meV": 52}, "structure": {"cell": {"a": 5.678, "c": 8.968}, "sites": [["Al", "2a", 0, 0, 0.25], ["P", "2b", 0.5, 0, 0.25], ["S", "8n", 0.2042, 0.2764, 0.6235]], "relaxed_in": "r²SCAN+rVV10", "starting_structure": "a calculated one from the Materials Project"}, "ground_state": {"method": "r²SCAN+rVV10", "program": "dft", "energy_above_hull_meV_per_atom": 0, "magnetic_order": "none"}, "notes_on_the_results": {"notes": ["ε∞ is 4.14 and ε₀ is 5.45, and 1/ε∞ − 1/ε₀, as a mean over directions, is 0.0576. The longitudinal polar modes that screen most lie between 17 and 72 meV. One mean stands for them only roughly.", "Electrons, at Γ: the conductivity mass is 1.3, and α uses ⟨√m⟩² = 1.3. Summed over the polar modes, α is 1.10, and with a mean phonon of 53 meV the length √(ħ/2mω) is 7.5 Å. The polaron is bound by 58.8 meV, and its mass is 1.6.", "Holes, at M: the conductivity mass is 1.4, and α uses ⟨√m⟩² = 1.3. Summed over the polar modes, α is 1.11, and with a mean phonon of 53 meV the length √(ħ/2mω) is 7.4 Å. The polaron is bound by 59.4 meV, and its mass is 1.8. Another valley at X, 0.11 eV further from the gap, is left out.", "Each band within 0.12 eV of an edge is calculated out to 0.4 Å⁻¹ from it, and interpolated smoothly between the calculated directions. The conductivity mass is from the carriers' mean squared speed in those bands, by Boltzmann's weights. Their kT is set to two fifths of the phonons' energy, so that a parabolic band's current would be carried at that energy.", "For the coupling and the range of masses, a band is taken as a parabola in each direction, which understates α and the polaron's mass where it flattens further out. Where it doesn't reach the phonons' energy, the parabola is fitted where it comes nearest to that, and is rough. In the coupling, a split-off band counts by its Boltzmann factor at 300 K, or is left out if it's over 0.04 eV away and flat in some direction. A polaron's mass is the conductivity mass times the factor that Feynman's whole solution gives for the ellipsoid that best fits its band."]}, "run_times": {"this_property": ["r²SCAN+rVV10 finite-difference Γ-point phonons with their ground state (12 atoms, 36 k-points): 3.0 min on 16 vCPUs (AMD EPYC).", "r²SCAN DFPT permittivity and Born charges with their ground state (12 atoms, 36 k-points, 144-point k-mesh for the field's response in a reduced basis): 56 s on 16 vCPUs (AMD EPYC).", "r²SCAN+rVV10 single point with band energies, 2 runs (12 atoms, 36 k-points, bands at 49 k-points): 7 to 10 s each on 16 vCPUs.", "r²SCAN+rVV10 single point with band energies, 3 runs (12 atoms, 36 k-points, bands at 4 k-points): 7 to 13 s each on 4 vCPUs, summing to 33 s.", "Together these used 69 vCPU-minutes."]}}